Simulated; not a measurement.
{"formula": "MgTaIr2", "space_group": "I4/mmm", "property": "surface energy and work function", "of": {"face": "(1 0 1)", "termination": "half a plane of Mg, with Ir at 0.90 Å beneath it as cut"}, "method": {"name": "r²SCAN on a slab", "program": "dft", "known_error": "In our r²SCAN tests, work functions were 0.2 eV too low on average and up to 0.7 (37 faces of 16 crystals), and five elements' mean surface energies within 21% of measurement; compounds' are untested."}, "notes": ["The surface stress is rough: in our test on one face of a metal, it went from 0.8 to 1.9 N/m with the mesh and the thickness.", "The cut leaves half of one plane on each side, and a face that ends in a whole plane can have very different values.", "The cut breaks 23.4 Mg–Ir (2.73 Å), 11.7 Ir–Ir (2.98 Å), 11.7 Mg–Ta (2.98 Å) and 11.7 Ta–Ir (2.73 Å) bonds per nm², for the two new faces together.", "The slab is bare and stoichiometric. A learned potential (PET-OMat) chose its cut and starting positions, from which r²SCAN relaxed it. A reconstruction may have been missed, and no other thickness was tried.", "The values leave out spin–orbit coupling."], "structure": {"cell": {"a": 4.219, "c": 6.915}, "sites": [["Mg", "2a", 0, 0, 0], ["Ta", "2b", 0, 0, 0.5], ["Ir", "4d", 0, 0.5, 0.25]], "relaxed_in": "r²SCAN", "starting_structure": "a calculated one from the Materials Project", "slab": {"atoms": 24, "thickness_A": 10.8, "surface_cell": {"a": 4.22, "b": 8.1, "gamma": 90.0}}}, "values": {"surface_energy_J_per_m2": 2.52, "work_function_eV": 4.1, "tensile_surface_stress_averaged_over_directions_N_per_m": 3.0, "outer_atoms_move_out_from_slab_middle_A": {"Mg": 0.07}}, "ground_state": {"method": "r²SCAN", "program": "dft", "energy_above_hull_meV_per_atom": 0, "magnetic_order": "none"}, "notes_on_the_results": {"notes": ["Another cut of this face gives 2.42 J/m², as the mean of its two sides.", "The remaining notes are on the crystal's structure and ground state.", "The crystal's relaxation began in space group Fm-3m with 4 atoms in the primitive cell, and didn't keep that symmetry."]}, "run_times": {"this_property": ["The learned potential PET-OMat, first guess at the structure, which DFT may not use (8 atoms): 9 s on 4 vCPUs (AMD EPYC).", "The learned potential PET-OMat, screening and relaxations of candidate slabs, 3 runs (at most 96 atoms): from 21 s (1 face) to 91 s (13 faces) on 16 vCPUs (AMD EPYC), summing to 2.4 min.", "r²SCAN relaxation in a fixed cell, 4 runs (cell with vacuum): from 49 s (24 atoms, 45 k-points, 6 steps) to 73 s (40 atoms, 28 k-points, 6 steps) on 16 vCPUs (Intel Xeon), summing to 4.2 min.", "r²SCAN single point, 5 runs: from 29 s (16 atoms, 10×10×10 k-mesh) to 97 s (40 atoms, 60 k-points, cell with vacuum) on 16 vCPUs (Intel Xeon), summing to 4.5 min.", "r²SCAN single point, 2 runs (8 atoms): 81 s (1,638 k-points) and 2.0 min (1,740 k-points) on 4 vCPUs (Intel Xeon).", "Together these used 3.2 vCPU-hours.", "These runs were for 4 cuts of its faces together."]}}